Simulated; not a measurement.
{"formula": "Mg2Ir2Sn", "space_group": "Immm", "property": "relaxed structure and formation energy", "method": {"name": "r²SCAN", "program": "our DFT code", "known_error": "On alloys and other crystals with few anions or none in our tests, it missed measured formation enthalpies by 0.05 eV per atom and volumes by 1.5% on average. Its competing phases and elements may have used any of our builds. Put on one zero, their energies agreed within 0.13 meV per atom in nine of ten, but about one magnetic run in fifty ended in another state."}, "notes": ["A learned potential took the relaxation's first steps, and DFT finished it. No distortion of lower symmetry was looked for, except any that an order of spins or orbitals brings, so the crystal may be unstable against one.", "The values with spin–orbit coupling rest on a further run, with no atom moved. All the others leave it out. In our tests on six compounds, our DFT code and VASP differed by 0.01 eV per atom on average in the coupling's effect on the formation energy.", "The hull is built from a list of measured and predicted phases of these elements, in the same method. Most of those were relaxed by a learned potential and then loosely by DFT, which in a few left the potential's cell as it was.", "In our tests the cohesive energies of 22 transition metals missed by 0.4 eV per atom on average, and a compound carries its elements' errors in proportion.", "The states at the Fermi level are averaged over about 0.1 eV.", "The formation energy is relative to hcp Mg, fcc Ir and grey Sn.", "Our list of phases has no other structure of this formula, so none was compared.", "r²SCAN puts grey tin, the reference for Sn, about 0.1 eV per atom too far below white tin, the metal (against the real difference in Mehl et al., arXiv:2010.07168). So a metal's formation energy can be about 0.1 eV too high for each Sn atom, as our fit to measured intermetallics also finds, with a wide scatter. That changes its energy above the hull only where elemental Sn is a competing phase."], "structure": {"cell": {"a": 4.181, "b": 5.683, "c": 7.645}, "sites": [["Mg", "4i", 0, 0, 0.3027], ["Ir", "4g", 0, 0.2785, 0], ["Sn", "2b", 0, 0.5, 0.5]], "relaxed_in": "r²SCAN", "before_relaxation": {"source": "a calculated one from the Alexandria database", "space_group": "Immm", "cell": {"a": 4.224, "b": 5.736, "c": 7.652}, "sites": [["Mg", "4i", 0, 0, 0.3036], ["Ir", "4g", 0, 0.2778, 0], ["Sn", "2b", 0, 0.5, 0.5]]}}, "values": {"formation_energy_eV_per_atom": -0.372, "energy_above_hull_meV_per_atom": 65, "cohesive_energy_eV_per_atom": 4.56, "band_gap_eV": 0.0, "states_at_fermi_level_per_eV_per_atom": 0.42, "unenhanced_sommerfeld_coefficient_mJ_per_K2_per_mol_of_atoms": 0.99, "density_g_per_cm3": 10.09, "volume_Å3_per_atom": 18.17, "magnetic_order": "none", "formation_energy_with_spin_orbit_eV_per_atom": -0.356, "band_gap_with_spin_orbit_eV": 0.0, "states_at_fermi_level_with_spin_orbit_per_eV_per_atom": 0.45, "dimensions_of_bonding": 3, "is_polar": false, "nearest_neighbours_Å": {"Ir–Ir": 2.52, "Ir–Sn": 2.62, "Mg–Ir": 2.8}, "neighbours": {"Mg": "6 Ir (2 at 2.80 and 4 at 2.87 Å), 1 Mg at 3.02 Å and 4 Sn (2 at 3.12 and 2 at 3.22 Å)", "Ir": "1 Ir at 2.52 Å, 2 Sn at 2.62 Å and 6 Mg (2 at 2.80 and 4 at 2.87 Å)", "Sn": "4 Ir at 2.62 Å and 8 Mg (4 at 3.12 and 4 at 3.22 Å)"}, "lowest_mixture_of_other_formulas": [{"formula": "Mg2Ir3Sn", "space_group": "P-3m1", "share_of_atoms": 0.6, "formation_energy_eV_per_atom": -0.427, "structure_is_by_analogy": true}, {"formula": "Mg2IrSn", "space_group": "P6_3/mmc", "share_of_atoms": 0.4, "formation_energy_eV_per_atom": -0.452, "structure_is_from": "OQMD"}], "energy_above_that_mixture_meV_per_atom": 65}, "notes_on_the_results": {"notes": ["No lower state came from starting with parallel spins."]}, "run_times": {"relaxation_and_ground_state": ["The learned potential PET-MAD, first guess at the structure, which DFT may not use (5 atoms): 13 s on 4 vCPUs (AMD EPYC).", "Our DFT code, r²SCAN single point, 5 runs (5 atoms): from 7 s (96 k-points, spin-polarised) to 12 s (1,152 k-points) on 4 vCPUs (AMD EPYC), summing to 47 s.", "Our DFT code, r²SCAN relaxation (5 atoms, 576 k-points, 7 steps): 18 s on 4 vCPUs (AMD EPYC).", "Our DFT code, r²SCAN single point with band energies (5 atoms, 576 k-points, bands at 356 k-points): 16 s on 4 vCPUs (AMD EPYC).", "Our DFT code, r²SCAN single point with density of states (5 atoms, 256 k-points, 2,048-point k-mesh for the density of states): 9 s on 4 vCPUs (AMD EPYC).", "Our DFT code, r²SCAN+SOC single point with density of states (5 atoms, 256 k-points, 2,048-point k-mesh for the density of states): 15 s on 16 vCPUs (AMD EPYC).", "Together these used 11 vCPU-minutes."]}}